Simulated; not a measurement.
{"formula": "Zr2Rh2BiSb", "space_group": "Pm", "property": "orbital make-up of the electronic states", "method": {"name": "r²SCAN, with Löwdin's projections of the states", "program": "our DFT code", "known_error": "In our tests on 61 crystals, our DFT code and VASP agreed within 0.05 eV on a centre and 1 point on a share nine times in ten, but another choice of orbitals often changes a share by 10 to 60% of itself, and typically moves a centre by 0.1 eV, or by 0.3 for an early metal's d and 0.7 for a metal's p."}, "notes": ["Our DFT code projects the states on free atoms' orbitals, made orthogonal by Löwdin's method, and our own script averages over energy, so counts and shares are approximate.", "A shell's centre is the mean energy of the middle 80% of its filled states, over all its element's atoms, and its marks are the means around their 10% and 90% points. Its count includes its share of the bonds, so a formally empty shell has one too.", "Energies are from the valence-band top, and states are counted down to −12 eV, or −17 for Zr 4d, Bi 6s, Bi 6p, Sb 5s and Sb 5p. A shell may have gaps between its marks, so its centre is a mean and needn't be a level. Weight in a distant band can pull a mark far out, and the centre too.", "The shares of the highest filled and the lowest empty state are means over any states that are degenerate with them. Those within 0.3 eV can differ, since a flatter band nearby can outweigh that state.", "The rest of the states lies in shells that aren't named, such as most elements' outer s, or in no orbital, as between the atoms. Most metals' empty p shells aren't projected on, so their neighbours' counts and shares take in part of that weight.", "These states are calculated without spin–orbit coupling, which would split Bi 6p and Sb 5p."], "caution": "The crystal's structure or ground state is in some doubt; see the notes after the results.", "structure": {"cell": {"a": 11.001, "b": 4.489, "c": 11.008, "beta": 109.49}, "sites": [["Zr", "1a", 0, 0, 0], ["Zr", "1a", 0.2469, 0, 0.751], ["Zr", "1a", 0.4973, 0, 0.5025], ["Zr", "1a", 0.749, 0, 0.2564], ["Zr", "1b", 0.1233, 0.5, 0.3808], ["Zr", "1b", 0.374, 0.5, 0.1274], ["Zr", "1b", 0.6212, 0.5, 0.8754], ["Zr", "1b", 0.8747, 0.5, 0.6269], ["Rh", "1a", 0.002, 0, 0.7516], ["Rh", "1a", 0.2466, 0, 0.5059], ["Rh", "1a", 0.5029, 0, 0.257], ["Rh", "1a", 0.7479, 0, 0.0019], ["Rh", "1b", 0.1245, 0.5, 0.1226], ["Rh", "1b", 0.3694, 0.5, 0.8734], ["Rh", "1b", 0.6183, 0.5, 0.6232], ["Rh", "1b", 0.8742, 0.5, 0.3834], ["Bi", "1a", 0.2483, 0, 0.2532], ["Bi", "1a", 0.4979, 0, 0.0028], ["Bi", "1a", 0.7484, 0, 0.7513], ["Bi", "1b", 0.8741, 0.5, 0.1286], ["Sb", "1a", 0.9983, 0, 0.5031], ["Sb", "1b", 0.1236, 0.5, 0.8762], ["Sb", "1b", 0.3723, 0.5, 0.6271], ["Sb", "1b", 0.6235, 0.5, 0.3784]], "relaxed_in": "r²SCAN", "starting_structure": "a calculated one from the Open Quantum Materials Database"}, "values": {"filled_shells": {"Zr 4d": {"electrons_per_atom": 2.9, "centre_eV": -2.11, "lower_mark_eV": -5.3, "upper_mark_eV": -0.5}, "Rh 4d": {"electrons_per_atom": 8.4, "centre_eV": -2.68, "lower_mark_eV": -4.2, "upper_mark_eV": -1.2}, "Bi 6s": {"electrons_per_atom": 1.6, "centre_eV": -11.43, "lower_mark_eV": -11.8, "upper_mark_eV": -8.4}, "Bi 6p": {"electrons_per_atom": 3.6, "centre_eV": -3.15, "lower_mark_eV": -4.9, "upper_mark_eV": -0.8}, "Sb 5s": {"electrons_per_atom": 1.5, "centre_eV": -9.97, "lower_mark_eV": -10.3, "upper_mark_eV": -6.8}, "Sb 5p": {"electrons_per_atom": 3.6, "centre_eV": -3.31, "lower_mark_eV": -5.0, "upper_mark_eV": -0.8}}, "shares_within_0.3_eV_of_the_valence_band_top_percent": {"Zr 4d": 75, "Bi 6p": 8, "Sb 5p": 6, "Rh 4d": 5, "the rest": 5}, "shares_within_0.3_eV_of_the_conduction_band_bottom_percent": {"Zr 4d": 49, "Rh 4d": 32, "Bi 6p": 7, "Sb 5p": 7, "Bi 6s": 1, "the rest": 4}, "shares_of_the_highest_filled_state_percent": {"Zr 4d": 86, "Bi 6p": 5, "Sb 5p": 3, "the rest": 6}, "shares_of_the_lowest_empty_state_percent": {"Zr 4d": 46, "Rh 4d": 39, "Sb 5p": 7, "Bi 6p": 7, "the rest": 2}}, "ground_state": {"method": "r²SCAN", "program": "our DFT code", "energy_above_hull_meV_per_atom": 1, "magnetic_order": "none"}, "notes_on_the_results": {"notes": ["The remaining notes are on the crystal's structure and ground state.", "Spin–orbit coupling narrows the gap in r²SCAN little, if at all. In our tests on such compounds of Pb, Bi or Po, that gap was typically 20 to 30% narrower than HSE06's, which may itself be too wide."]}, "run_times": {"this_property": ["Our DFT code, r²SCAN single point with density of states (24 atoms, 54 k-points, 468-point k-mesh for the density of states): 4.0 min on 16 vCPUs (AMD EPYC)."]}}